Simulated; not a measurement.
{"formula": "TiCoAs", "space_group": "F-43m", "property": "piezoelectric response", "method": {"name": "r²SCAN, from the Berry phases and stresses of strained cells, the Born charges and the vibrations at Γ, at 0 K", "program": "dft", "known_error": "In our tests of r²SCAN on three crystals like wurtzite, d₃₃ was 2 to 20% from the measured one, and a soft crystal's coefficients, or those whose electrons' and atoms' parts largely cancel, can be much further off."}, "notes": ["The coefficients are the independent ones of one domain, in Voigt's notation, with x along a and y in the plane of a and b. e is for a held strain, and d for a free crystal. Both change sign in the inverted crystal.", "The remaining notes are on the crystal's structure and ground state.", "The gap in r²SCAN is typically 20 to 30% too narrow, by our tests."], "values": {"largest_longitudinal_e_C_per_m2": 0.77, "largest_longitudinal_d_pC_per_N": 3.7, "largest_shear_d_pC_per_N": 6.5, "size_of_hydrostatic_d_pC_per_N": 0.0, "largest_longitudinal_g_mV_m_per_N": 14.8, "largest_thickness_coupling_k2_percent": 0.7, "largest_shear_thickness_coupling_k2_percent": 1.7, "largest_clamped_film_e31f_C_per_m2": 0.72, "largest_harvesting_figure_GPa": 2.1, "e_C_per_m2": {"e14": -0.67}, "d_pC_per_N": {"d14": -6.5}, "elastic_constants_GPa": {"C11": 306, "C12": 113, "C44": 103}}, "structure": {"cell": {"a": 5.566}, "sites": [["Ti", "4a", 0, 0, 0], ["Co", "4c", 0.25, 0.25, 0.25], ["As", "4b", 0.5, 0.5, 0.5]], "relaxed_in": "r²SCAN", "starting_structure": "a calculated one from the Open Quantum Materials Database"}, "ground_state": {"method": "r²SCAN", "program": "dft", "energy_above_hull_meV_per_atom": 0, "magnetic_order": "none"}, "notes_on_the_results": {"notes": ["The longitudinal e is largest in size along [111], at −0.77 C/m². Of that, −0.48 comes from the electrons with the atoms held, and −0.29 from the atoms' shifts, to which the vibration at 255 cm⁻¹ (59% As, 24% Co and 18% Ti, by kinetic energy) gives −0.45.", "A plate's most nearly longitudinal thickness vibration has a coupling k² of up to 0.7%, with the plate's normal along [111]. Along it, the static permittivity with the cell held is 28.1, and the stiffness against stretching is 314 GPa. A shear thickness vibration's k² is up to 1.7%, with the normal along [110]. Its motion is along (x, y, z) = (0.00, 0.00, 1.00), with an e of 0.67 C/m² in size and a stiffness at zero field of 103 GPa. The static permittivity along that normal is 28.1.", "In a film that its substrate holds in the plane, the transverse coefficient e₃₁,f, which is the charge on its faces for a stretch in the plane, is up to 0.72 C/m² in size, with the film's normal along (x, y, z) = (0.43, 0.43, 0.80). With that normal, e₃₁,f is +0.72 C/m² for a stretch along (x, y, z) = (0.71, −0.71, 0.00), against +0.24 for one across that. Of the +0.72, +0.45 comes from the electrons with the atoms held, and +0.27 from the atoms' shifts, to which the vibration at 255 cm⁻¹ (59% As, 24% Co and 18% Ti, by kinetic energy) gives +0.42. The harvesting figure e₃₁,f²/ε is up to 2.1 GPa, with the normal along (x, y, z) = (0.43, 0.43, 0.80), where the film's relative permittivity is 28.4.", "In size, the largest longitudinal d is 3.7 pC/N, along [111]. The largest voltage coefficient g of a plate with electrodes on its faces, which is d over the free crystal's permittivity, both along its normal, is 14.8 mV m/N, along [111]. The largest shear coefficient of any cut is 6.5 pC/N in size, with the field along [001], and the shear in the plane normal to the field. The crystal isn't polar, so an equal pressure on all sides gives no polarisation."]}, "run_times": {"this_property": ["r²SCAN DFPT Γ-point phonons, permittivity and Born charges with their ground state (3 atoms, 7×7×7 k-mesh, further k-points of its own for the field's response): 21 s on 4 vCPUs (Intel Xeon).", "r²SCAN single point with Berry-phase polarisation, 3 runs (3 atoms, 7×7×7 k-mesh): 6 to 9 s each on 4 vCPUs (Intel Xeon), summing to 23 s.", "Together these used 2.9 vCPU-minutes."]}}